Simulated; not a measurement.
{"material": "amorphous SiO₂/largely crystalline HfO₂ with an oxide layer of 50% Ac and 50% Sn", "family": "dipole layers between amorphous silica and largely crystalline hafnia", "design": {"dopant": "Ac", "codopant": "Sn", "share": 50}, "added_cations_1e14_per_cm2": {"Ac": 3.63, "Sn": 3.63}, "method": "Learned potentials made this structure. NEP89 quenched the two films, and PET-MAD relaxed them, and then, with every mass set to 25 u, melted the middle of the stack at 5000 K, held it at 3200 K for 4.5 ps, cooled it to 1400 K in 9 ps and then to 100 K, and relaxed it. r²SCAN at 500 eV (PAW, Γ point, dipole correction) then relaxed it for up to 12 steps, towards 0.12 eV/Å. Atoms tagged 0 stayed where the potentials put them, and those tagged 2 moved as one body. The undoped stacks' and crystalline oxides' values were calculated beforehand in the DFT code, with the same PAW files. A threshold shift is the vacuum step of a blank, which is the same stack with a layer of HfO₂, less this stack's.", "check_against_measurements": "This method missed its check: for six elements, differences between mean shifts were 0.32 V off, where 0.25 was allowed and predicting no change gives 0.44. That supports a large change's direction, and not its size. The other quantities are unchecked. No measured shift was compared for Ac. No measured shift was compared for Sn.", "limits": "There is no silicon channel, gate metal or fixed charge, and the layer was put at the interface by hand. The potentials have no explicit long-range electrostatics. PET-MAD's energies favour large dipoles more than r²SCAN's do, so it probably exaggerates differences between layers. The slab's free faces can set its gap. The melt's height is fixed by an assumed volume for each oxide, which the added thickness mostly repeats.", "note": "This is one small glass. Its step scatters from glass to glass by 0.6 to 1.2 V, depending on the layer, so only the mean of many is a prediction. A state's shares are as the DFT code divides it among the atoms, and another division would give other shares.", "zero_of_the_shifts": "The blank only adds HfO₂ to HfO₂, which should shift nothing, yet its vacuum step lies 0.26 ± 0.05 V from that of the stack with no layer, for an unknown cause. So the zero of these shifts is unsure by about that much, and those from the blank were mostly more negative than the measured ones.", "threshold_shift_of_all_cells_V": {"mean": -0.503, "standard_error": 0.077, "cells": 111, "mean_from_the_stack_with_no_layer": -0.244}, "r2SCAN": {"vacuum_step_hafnia_less_silica_eV": -1.826, "slab_gap_eV": 2.858, "highest_filled_state_shares": {"O": 0.96, "Si": 0.03, "Hf": 0.0, "Sn": 0.0, "Ac": 0.01}, "lowest_empty_state_shares": {"O": 0.57, "Si": 0.02, "Hf": 0.07, "Sn": 0.32, "Ac": 0.02}, "threshold_shift_V": 1.078, "largest_force_left_eV_per_angstrom": 4.194, "dopants": {"Ac": {"effective_coordination_number": 5.25, "oxygen_bond_angstrom": 2.514, "share_of_its_oxygens_on_Si": 0.78, "share_of_its_oxygens_on_Hf": 0.17}, "Sn": {"effective_coordination_number": 4.92, "oxygen_bond_angstrom": 2.04, "share_of_its_oxygens_on_Si": 0.4, "share_of_its_oxygens_on_Hf": 0.55}}, "Si_O_Si_bridges": 39, "oxygens_on_one_Si": 18, "O_O_bonds": 0}, "structure_from_the_learned_potentials": {"cell_angstrom": [10.5, 10.5, 29.0], "elements": "O Si Si O Si Si O O O O O O O O Si Si O Si O O Si O Si O O O O O O O O O Si Si Si Si O Si O O O O O O O O O Si Si Si O O Si O Si Si Si O O Si O Si O O O O O O O O Si O O O O Hf O Hf Hf O O Hf O O Hf O O O O O O O O O Hf O O O O Hf Hf O Hf Hf Hf O O Hf O Hf O O Hf Hf Hf O Hf O Hf Hf O Hf O O O O O O O O O O O O Hf O O Hf O O Hf Hf O O Sn O Ac O Ac Sn Ac O O O O Ac Sn O O O Sn O O O O O", "tags": "0011110101001001111010101000011110000011100111111000010001011110000010012121122121112112222211121212122112222122222112121111111221211112222112121111111111111111111111", "positions_angstrom": [[3.792, 8.636, 7.408], [7.759, 6.128, 5.675], [9.805, 1.258, 9.267], [6.917, 8.515, 11.627], [0.137, 8.699, 8.721], [1.898, 9.631, 10.808], [2.529, 9.743, 5.479], [3.996, 5.127, 9.602], [0.84, 8.974, 7.282], [9.646, 7.438, 8.641], [9.82, 1.981, 7.811], [0.315, 0.647, 5.791], [1.29, 8.464, 9.866], [5.934, 2.507, 5.385], [5.158, 8.145, 8.149], [7.631, 0.361, 16.863], [7.189, 1.329, 12.486], [3.13, 1.303, 8.83], [2.96, 2.745, 9.529], [5.305, 6.587, 7.767], [0.943, 7.359, 14.815], [7.894, 6.068, 7.286], [3.884, 9.968, 12.802], [7.062, 10.428, 5.339], [6.217, 2.392, 10.05], [6.581, 5.103, 5.227], [7.075, 1.338, 7.537], [5.059, 8.904, 5.102], [7.426, 7.683, 5.266], [5.042, 8.27, 9.76], [2.916, 8.936, 11.887], [6.379, 10.363, 9.55], [7.473, 2.123, 11.111], [0.003, 4.905, 5.814], [1.467, 10.311, 6.564], [2.9, 5.617, 5.608], [6.392, 8.9, 7.407], [5.436, 4.038, 5.692], [0.646, 0.996, 14.102], [3.317, 4.158, 11.929], [8.416, 1.329, 10.053], [0.161, 3.307, 5.661], [8.515, 2.015, 5.488], [8.35, 3.395, 11.657], [2.112, 6.425, 14.208], [0.299, 2.153, 10.163], [2.813, 0.19, 9.985], [0.292, 10.126, 13.327], [6.102, 1.284, 8.834], [7.073, 1.446, 5.918], [10.377, 5.223, 7.413], [4.625, 1.343, 8.116], [3.629, 8.592, 5.772], [9.005, 5.022, 9.609], [6.535, 8.962, 5.768], [9.963, 1.967, 6.191], [4.356, 5.309, 8.032], [1.411, 4.824, 10.26], [9.2, 5.596, 5.093], [2.875, 4.14, 10.363], [5.074, 10.246, 11.734], [5.933, 9.325, 10.687], [10.028, 10.157, 9.101], [1.372, 5.433, 5.14], [4.016, 4.548, 5.021], [2.956, 5.472, 7.234], [5.168, 4.098, 7.308], [2.117, 0.875, 7.638], [1.277, 7.915, 16.336], [3.246, 7.139, 5.2], [9.157, 5.873, 8.266], [7.824, 1.178, 20.163], [4.268, 7.477, 23.979], [9.586, 3.555, 18.425], [0.77, 10.291, 23.934], [6.028, 10.469, 19.84], [4.202, 9.24, 20.337], [0.77, 3.671, 22.444], [4.27, 8.923, 22.457], [10.006, 6.6, 14.809], [6.022, 5.086, 21.962], [2.429, 5.26, 19.915], [9.987, 6.163, 17.87], [7.756, 9.156, 20.271], [4.269, 3.67, 22.446], [6.484, 1.0, 17.913], [7.474, 1.014, 15.412], [6.022, 10.336, 21.972], [0.769, 5.037, 23.919], [7.768, 10.291, 23.933], [7.772, 5.038, 23.919], [2.52, 5.085, 21.963], [0.748, 3.023, 16.006], [9.492, 8.743, 18.43], [2.556, 0.159, 19.668], [7.767, 2.233, 23.975], [7.871, 6.346, 19.646], [7.767, 7.478, 23.978], [7.6, 9.274, 16.611], [6.019, 6.333, 23.549], [4.207, 7.746, 18.8], [4.268, 2.231, 23.977], [0.77, 8.925, 22.459], [4.124, 2.93, 18.333], [7.574, 7.84, 18.197], [2.52, 2.556, 22.162], [9.52, 7.81, 22.167], [7.77, 8.924, 22.458], [9.518, 10.337, 21.977], [6.062, 5.205, 19.873], [6.019, 7.81, 22.166], [2.519, 10.337, 21.975], [9.519, 6.332, 23.549], [9.518, 1.09, 23.558], [2.519, 6.333, 23.549], [0.62, 1.158, 19.395], [9.626, 5.161, 19.809], [0.77, 2.233, 23.974], [9.491, 10.312, 19.758], [6.019, 1.086, 23.556], [3.305, 0.814, 13.372], [0.843, 7.795, 18.479], [4.463, 8.901, 13.893], [4.404, 1.218, 19.708], [7.422, 6.583, 16.497], [2.538, 6.611, 18.426], [5.747, 6.414, 18.288], [9.519, 2.558, 22.163], [4.274, 10.289, 23.931], [4.207, 3.921, 20.187], [4.271, 5.037, 23.919], [5.904, 8.941, 18.523], [0.768, 3.993, 20.406], [2.579, 9.164, 18.316], [5.358, 5.858, 16.211], [9.52, 5.085, 21.962], [6.018, 2.558, 22.163], [7.768, 3.672, 22.445], [2.52, 7.811, 22.167], [8.253, 3.91, 15.712], [7.836, 2.545, 18.749], [2.519, 1.088, 23.557], [6.153, 3.624, 18.542], [0.77, 7.477, 23.978], [9.122, 5.531, 16.2], [4.289, 7.548, 16.587], [8.989, 2.364, 14.03], [2.327, 3.906, 18.4], [2.187, 2.87, 13.973], [10.199, 3.94, 10.855], [3.838, 6.523, 12.654], [8.945, 0.907, 17.758], [0.771, 10.28, 11.761], [2.682, 1.445, 17.934], [0.303, 3.647, 12.768], [7.032, 9.56, 13.789], [0.868, 2.56, 17.903], [0.658, 6.517, 20.075], [0.807, 9.251, 20.228], [5.25, 5.876, 14.282], [3.119, 9.213, 16.0], [4.439, 4.156, 16.696], [7.849, 3.92, 20.356], [0.942, 8.748, 13.93], [9.204, 10.042, 13.412], [4.288, 6.408, 20.297]]}, "structure_after_r2SCAN": {"cell_angstrom": [10.5, 10.5, 29.0], "elements": "O Si Si O Si Si O O O O O O O O Si Si O Si O O Si O Si O O O O O O O O O Si Si Si Si O Si O O O O O O O O O Si Si Si O O Si O Si Si Si O O Si O Si O O O O O O O O Si O O O O Hf O Hf Hf O O Hf O O Hf O O O O O O O O O Hf O O O O Hf Hf O Hf Hf Hf O O Hf O Hf O O Hf Hf Hf O Hf O Hf Hf O Hf O O O O O O O O O O O O Hf O O Hf O O Hf Hf O O Sn O Ac O Ac Sn Ac O O O O Ac Sn O O O Sn O O O O O", "tags": "0011110101001001111010101000011110000011100111111000010001011110000010012121122121112112222211121212122112222122222112121111111221211112222112121111111111111111111111", "positions_angstrom": [[3.792, 8.636, 7.408], [7.759, 6.128, 5.675], [9.766, 1.248, 9.26], [6.991, 8.328, 11.468], [0.132, 8.701, 8.713], [1.974, 9.614, 10.764], [2.529, 9.743, 5.479], [4.017, 5.116, 9.609], [0.84, 8.974, 7.282], [9.645, 7.437, 8.649], [9.82, 1.981, 7.811], [0.315, 0.647, 5.791], [1.296, 8.468, 9.855], [5.934, 2.507, 5.385], [5.158, 8.145, 8.149], [7.873, 0.318, 16.528], [7.048, 1.422, 12.405], [3.15, 1.272, 8.813], [2.958, 2.699, 9.551], [5.305, 6.587, 7.767], [1.004, 7.441, 14.462], [7.894, 6.068, 7.286], [3.823, 10.042, 12.751], [7.062, 10.428, 5.339], [6.182, 2.45, 9.973], [6.581, 5.103, 5.227], [7.075, 1.338, 7.537], [5.059, 8.904, 5.102], [7.426, 7.683, 5.266], [5.025, 8.211, 9.772], [2.955, 8.894, 11.892], [6.285, 10.373, 9.582], [7.42, 2.158, 11.029], [0.003, 4.905, 5.814], [1.467, 10.311, 6.564], [2.9, 5.617, 5.608], [6.392, 8.9, 7.407], [5.436, 4.038, 5.692], [0.618, 1.042, 14.115], [3.325, 4.217, 11.87], [8.354, 1.297, 10.015], [0.161, 3.307, 5.661], [8.515, 2.015, 5.488], [8.309, 3.43, 11.54], [2.551, 7.02, 14.049], [0.252, 2.131, 10.172], [2.958, 0.105, 9.937], [0.239, 10.3, 13.139], [6.092, 1.293, 8.811], [7.073, 1.446, 5.918], [10.377, 5.223, 7.413], [4.625, 1.343, 8.116], [3.629, 8.592, 5.772], [8.972, 5.042, 9.609], [6.535, 8.962, 5.768], [9.963, 1.967, 6.191], [4.356, 5.309, 8.032], [1.41, 4.806, 10.15], [9.2, 5.596, 5.093], [2.847, 4.124, 10.305], [5.205, 9.974, 11.892], [5.986, 9.237, 10.651], [10.009, 10.15, 9.099], [1.372, 5.433, 5.14], [4.016, 4.548, 5.021], [2.956, 5.472, 7.234], [5.168, 4.098, 7.308], [2.117, 0.875, 7.638], [1.369, 8.007, 15.999], [3.246, 7.139, 5.2], [9.157, 5.873, 8.266], [8.117, 1.158, 19.787], [4.59, 7.455, 23.527], [9.73, 3.619, 18.028], [1.092, 10.269, 23.482], [6.314, 10.371, 19.403], [4.49, 9.196, 19.808], [1.092, 3.649, 21.992], [4.592, 8.901, 22.005], [10.432, 6.231, 14.498], [6.344, 5.064, 21.51], [2.798, 5.304, 19.468], [10.394, 6.125, 17.58], [8.082, 9.165, 19.873], [4.591, 3.648, 21.994], [6.736, 0.912, 17.592], [7.528, 1.018, 15.149], [6.344, 10.314, 21.52], [1.091, 5.015, 23.467], [8.089, 10.268, 23.482], [8.094, 5.016, 23.467], [2.842, 5.063, 21.511], [0.518, 3.626, 15.874], [9.802, 8.749, 18.049], [2.878, 0.118, 19.003], [8.089, 2.211, 23.523], [8.207, 6.348, 19.3], [8.089, 7.456, 23.526], [7.944, 9.251, 16.2], [6.34, 6.311, 23.097], [4.673, 7.657, 18.272], [4.589, 2.209, 23.525], [1.092, 8.903, 22.007], [4.425, 2.905, 17.837], [8.006, 7.735, 17.711], [2.842, 2.534, 21.71], [9.842, 7.788, 21.716], [8.091, 8.902, 22.006], [9.84, 10.315, 21.526], [6.387, 5.148, 19.444], [6.34, 7.788, 21.714], [2.841, 10.315, 21.523], [9.841, 6.31, 23.097], [9.84, 1.067, 23.106], [2.841, 6.31, 23.097], [0.907, 1.157, 18.953], [9.906, 5.198, 19.44], [1.091, 2.211, 23.522], [9.776, 10.333, 19.338], [6.341, 1.064, 23.104], [3.259, 0.985, 12.98], [1.118, 7.771, 18.156], [4.27, 9.265, 14.152], [4.648, 1.162, 19.126], [8.14, 6.518, 16.14], [2.84, 6.736, 18.025], [6.206, 6.247, 17.777], [9.84, 2.536, 21.712], [4.595, 10.267, 23.479], [4.498, 3.886, 19.725], [4.592, 5.014, 23.468], [6.332, 8.833, 18.107], [1.122, 3.907, 19.823], [3.145, 9.234, 17.487], [6.296, 5.304, 15.747], [9.842, 5.063, 21.51], [6.339, 2.535, 21.711], [8.09, 3.65, 21.993], [2.842, 7.789, 21.715], [7.795, 4.122, 15.543], [8.067, 2.506, 18.38], [2.841, 1.066, 23.105], [6.428, 3.576, 18.115], [1.091, 7.455, 23.526], [9.73, 5.06, 15.968], [4.857, 7.166, 16.178], [8.895, 2.487, 13.822], [2.728, 4.086, 17.825], [2.206, 2.907, 13.842], [10.201, 3.948, 10.778], [4.408, 6.43, 12.2], [9.188, 0.902, 17.374], [0.917, 10.418, 11.658], [2.814, 1.598, 17.407], [0.316, 3.709, 12.661], [7.122, 9.541, 13.626], [1.125, 2.808, 17.719], [1.005, 6.494, 19.774], [1.231, 9.252, 19.686], [5.815, 5.893, 13.934], [3.41, 8.172, 15.504], [4.915, 3.851, 16.08], [8.126, 3.902, 19.934], [0.618, 8.787, 13.658], [9.152, 10.371, 13.002], [4.671, 6.367, 19.81]]}, "run_times": ["melt and quench of 2 cells with the learned potential PET-MAD, 64 runs (166 atoms): 2,729 to 7,114 s each on 4 vCPUs (AMD EPYC, Intel Xeon).", "r²SCAN relaxation, 127 runs (166 atoms): 375 to 3,554 s each on 16 vCPUs (AMD EPYC, Intel Xeon).", "HSE06 single point, 3 runs (166 atoms): 745 to 1,917 s each on 16 vCPUs (AMD EPYC, Intel Xeon)."]}